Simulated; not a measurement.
{"formula": "YWN3", "space_group": "Ama2", "property": "band gap under pressure", "method": {"name": "r²SCAN, from cells of slightly less and more volume with the shape and atoms relaxed, at 0 K", "program": "dft", "known_error": "In our tests of r²SCAN on nine mostly stiff crystals without moments, the gap's dE/d ln V was on average 1.0 eV from the measured one and its dE/dP 7 meV per GPa, though a soft crystal's error per GPa can be many times that."}, "notes": ["The slopes leave out spin–orbit coupling, which can change them.", "The remaining notes are on the crystal's structure and ground state.", "The gap in r²SCAN is typically 20 to 30% too narrow, by our tests."], "caution": "Some of these results are doubtful; see the notes after them.", "values": {"gap_slope_with_pressure_meV_per_GPa": null, "gap_slope_with_log_volume_eV": null, "least_direct_gap_slope_with_log_volume_eV": -0.54, "hydrostatic_bulk_modulus_GPa": 127}, "structure": {"cell": {"a": 3.746, "b": 14.556, "c": 5.427}, "sites": [["Y", "4b", 0.25, 0.1704, 0], ["W", "4b", 0.25, 0.4117, 0.0486], ["N", "4b", 0.25, 0.0553, 0.6384], ["N", "4b", 0.25, 0.3033, 0.2284], ["N", "4b", 0.25, 0.3827, 0.7273]], "relaxed_in": "r²SCAN", "starting_structure": "a calculated one from the Materials Project"}, "ground_state": {"method": "r²SCAN", "program": "dft", "energy_above_hull_meV_per_atom": 35, "band_gap_eV": 1.77, "band_gap_with_spin_orbit_eV": 1.77, "magnetic_order": "none"}, "notes_on_the_results": {"notes": ["With 2% less and more volume (steps of 0.02 in ln V), and the shape and atoms relaxed, the pressure changes by +2.70 and −2.38 GPa, which is a bulk modulus of 127 GPa. Each 1% of volume changes a by 0.13%, b by 0.39% and c by 0.48%.", "The r²SCAN gap changes by +17 meV when squeezed and by −25 meV when stretched. Those make no single slope, as the bottom of the conduction bands moves to another k-point when squeezed. The squeezed side alone gives a dE/d ln V of −0.85 eV and the stretched side −1.26, and neither counts as a result.", "The least direct gap changes by +7 meV when squeezed and by −15 meV when stretched, so its dE/d ln V is −0.54 eV and its dE/dP is 4.3 meV per GPa. The two sides differ, so that slope is rough.", "A slope of under 1 eV in the volume is within the method's error, so even its sign is unsure.", "The remaining notes are on the crystal's structure and ground state.", "The crystal lies 35 meV per atom above another structure of this formula, one from our own calculations in space group Pnma."]}, "run_times": {"this_property": ["r²SCAN relaxation in a fixed cell, 6 runs (10 atoms, 280 k-points): from 9 s (2 steps) to 19 s (6 steps) on 16 vCPUs (AMD EPYC), summing to 86 s.", "r²SCAN single point with band energies, 3 runs (10 atoms, bands at 49 k-points): from 14 s to 15 s (both of those: 80 k-points) on 4 vCPUs (AMD EPYC), summing to 43 s.", "Together these used 26 vCPU-minutes."]}}